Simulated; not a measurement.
{"formula": "Zn2GeSiP4", "space_group": "I-4", "property": "point defect", "of": {"defect": "Si on Ge's site"}, "method": {"name": "DD-RSH-CAM supercell at one k-point, with the atoms held where r²SCAN left them after a search in PBEsol, and corrected for its size", "program": "VASP 6.6.1, with our DFT code for the band gap and the permittivities, and pydefect 0.10.1 for the correction"}, "notes": ["Charges from +2 to −2 were calculated, in a supercell of 48 atoms whose images lie 10.1 Å apart. There, at one mean-value k-point, away from Γ, VASP relaxed 17 defect structures with PBEsol, and then, with r²SCAN, the best at each charge that the defect held. A relaxation stops, often at its first step in the second functional, once it is predicted to gain under 4 meV more in the first or 8 meV in the second, and that gain is counted. One that runs out of steps may have up to 50 meV left. The size correction (after Kumagai and Oba) uses a static permittivity of 11.7 to 11.9 by axis.", "An electron that might trap itself beside it wasn't sought. Only the nearest neighbours are listed, so longer bonds may be left out.", "The remaining notes are on the crystal's structure and ground state.", "The gap in r²SCAN is typically 20 to 30% too narrow, by our tests."], "structure": {"cell": {"a": 5.413, "c": 10.595}, "sites": [["Zn", "2a", 0, 0, 0], ["Zn", "2c", 0, 0.5, 0.25], ["Ge", "2b", 0, 0, 0.5], ["Si", "2d", 0, 0.5, 0.75], ["P", "8g", 0.2395, 0.2563, 0.6277]], "relaxed_in": "r²SCAN", "starting_structure": "a calculated one from the Open Quantum Materials Database"}, "values": {"host_band_gap_eV": 1.95, "stable_charges": [0], "transition_levels": []}, "ground_state": {"method": "r²SCAN", "program": "our DFT code", "energy_above_hull_meV_per_atom": 0, "magnetic_order": "none"}, "notes_on_the_results": {"notes": ["VASP then ran DD-RSH-CAM on one of the defect's structures and on the perfect cell, with the atoms held. Those are the states that were stable in r²SCAN or might become so, and the hybrid hasn't tested any other charge. The valence-band top is the perfect cell's highest level, moved by r²SCAN's step from its k-point to the true top, and the gap of 2.0 eV is DD-RSH-CAM's by our DFT code. DD-RSH-CAM's share of exact exchange falls from 100% at short range to 10% at long range, which is the inverse of the crystal's electronic permittivity, and is half way between at 0.4 Å.", "The defect is neutral at every Fermi level, with no level found in the gap. No positive state was found to be stable in the gap. No negative state was found to be stable in the gap.", "Counting from the valence-band top, the study from r²SCAN's energies, in HSE06's gap of 1.9 eV, has no level in the gap.", "At a charge of 0, it has 4 P at 2.26 Å, where Ge had 4 P at 2.33 Å."], "on_the_method": {"known_error": "This sort of defect wasn't checked systematically, but donors' levels deeper than 0.1 eV were 0.4 eV from measured ones on average, and anion vacancies' 0.2 eV."}}, "run_times": {"this_property": ["Our DFT code, r²SCAN DFPT permittivity and Born charges with their ground state (8 atoms, 5×5×5 k-mesh, further k-points of its own for the field's response): 12 s on 16 vCPUs (AMD EPYC).", "Our DFT code, RPA@r²SCAN dielectric matrix at one q-point with its ground state (8 atoms, 4 k-points, 647 empty bands, 150 eV screening cutoff): 10 s on 16 vCPUs (AMD EPYC).", "Our DFT code, DD-RSH-CAM single point (8 atoms, 5×5×5 k-mesh): 57 s on 16 vCPUs (AMD EPYC).", "Our DFT code, DD-RSH-CAM's screened stand-in single point with band energies (8 atoms, 5×5×5 k-mesh, bands at 3 k-points): 85 s on 16 vCPUs (AMD EPYC).", "Our DFT code, r²SCAN single point (8 atoms, 75 k-points): 7 s on 4 vCPUs (AMD EPYC).", "Our DFT code, HSE06 single point with band energies, 2 runs (8 atoms, 5×5×5 k-mesh): 62 s (bands at 1 k-point) and 91 s (bands at 3 k-points) on 16 vCPUs (AMD EPYC).", "Our DFT code, r²SCAN single point with band energies (8 atoms, 128 k-points, bands at 4 k-points): 10 s on 4 vCPUs (AMD EPYC).", "Our DFT code, r²SCAN DFPT Γ-point phonons, permittivity and Born charges with their ground state (8 atoms, 5×5×5 k-mesh, further k-points of its own for the field's response): 27 s on 16 vCPUs (AMD EPYC).", "pydefect, finite-size charge corrections, 14 runs: 2 to 3 s each on 4 vCPUs, summing to 30 s.", "Its runs, timed or not, include those on the perfect crystal, and the semilocal search for the defect's structures."]}}